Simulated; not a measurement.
{"formula": "RbK3Na2Cl6", "space_group": "C2/m", "property": "relaxed structure and formation energy", "method": {"name": "r²SCAN+rVV10", "program": "dft"}, "notes": ["A learned potential took the relaxation's first steps, and DFT finished it. No distortion of lower symmetry was looked for, except any that an order of spins or orbitals brings, so the crystal may be unstable against one.", "The hull is built from a list of measured and predicted phases of these elements, in the same method. Most of those were relaxed by a learned potential and then loosely by DFT, which in a few left the potential's cell as it was.", "A label such as K1 counts that element's sites, in the structure's order.", "The formation energy is relative to bcc Rb, bcc K, bcc Na and Cl₂ molecules.", "Our list of phases has no other structure of this formula, so none was compared.", "The gap of a halide in r²SCAN+rVV10 is typically 25 to 35% too narrow, by our tests."], "values": {"formation_energy_eV_per_atom": -2.204, "energy_above_hull_meV_per_atom": 36, "cohesive_energy_eV_per_atom": 3.35, "band_gap_eV": 5.62, "gap_is_direct": true, "least_direct_gap_eV": 5.62, "density_g_per_cm3": 2.26, "volume_Å3_per_atom": 28.26, "magnetic_order": "none", "dimensions_of_bonding": 3, "is_polar": false, "nearest_neighbours_Å": {"Na–Cl": 2.84, "K–Cl": 2.99, "Rb–Cl": 3.13}, "neighbours": {"Rb": "6 Cl (4 at 3.13 and 2 at 3.14 Å) [RbCl₆ octahedron, angles 84 to 96°]", "K1": "6 Cl (4 at 2.99 and 2 at 3.15 Å) [KCl₆ octahedron, angles 84 to 96°]", "K2": "6 Cl at 3.00 to 3.19 Å [KCl₆ octahedron, angles 85 to 94°]", "Na": "6 Cl at 2.84 to 2.97 Å [NaCl₆ octahedron, angles 86 to 95°]", "Cl1": "2 Na at 2.97 Å, 3 K (1 at 3.00 and 2 at 3.19 Å) and 1 Rb at 3.14 Å", "Cl2": "3 Na (1 at 2.84 and 2 at 2.91 Å) and 3 K at 3.15 Å", "Cl3": "1 Na at 2.93 Å, 3 K (2 at 2.99 and 1 at 3.18 Å) and 2 Rb at 3.13 Å"}, "lowest_mixture_of_other_formulas": [{"formula": "KCl", "space_group": "Fm-3m", "share_of_atoms": 0.5, "formation_energy_eV_per_atom": -2.288, "structure_is_from": "the Materials Project"}, {"formula": "NaCl", "space_group": "Fm-3m", "share_of_atoms": 0.333, "formation_energy_eV_per_atom": -2.147, "structure_is_from": "the Materials Project"}, {"formula": "RbCl", "space_group": "Pm-3m", "share_of_atoms": 0.167, "formation_energy_eV_per_atom": -2.282, "structure_is_from": "the Materials Project"}], "energy_above_that_mixture_meV_per_atom": 36}, "structure": {"cell": {"a": 18.722, "b": 4.294, "c": 8.668, "beta": 103.28}, "sites": [["Rb", "2a", 0, 0, 0], ["K", "2c", 0, 0, 0.5], ["K", "4i", 0.3364, 0, 0.1697], ["Na", "4i", 0.3283, 0, 0.6573], ["Cl", "4i", 0.1719, 0, 0.1064], ["Cl", "4i", 0.1726, 0, 0.5697], ["Cl", "4i", 0.4891, 0, 0.7332]], "relaxed_in": "r²SCAN+rVV10", "before_relaxation": {"source": "a calculated one from the Alexandria database", "space_group": "C2/m", "cell": {"a": 19.148, "b": 4.399, "c": 8.839, "beta": 103.54}, "sites": [["Rb", "2a", 0, 0, 0], ["K", "2c", 0, 0, 0.5], ["K", "4i", 0.3353, 0, 0.1702], ["Na", "4i", 0.3285, 0, 0.6571], ["Cl", "4i", 0.1715, 0, 0.1045], ["Cl", "4i", 0.1731, 0, 0.5705], ["Cl", "4i", 0.4906, 0, 0.7344]]}}, "notes_on_the_results": {"notes": ["Through its 6 Cl, Na shares edges with 4 Na. That count leaves out Rb and K.", "The RbCl in the mixture lies 5 meV per atom below its usual form, which is in space group Fm-3m (COD 9009736).", "No moments survive from a start with parallel spins.", "The band gap is direct, at Γ."], "on_the_method": {"known_error": "On compounds with a large volume per atom in our tests, it missed measured formation enthalpies by 0.06 eV per atom and volumes by 1.7% on average. Its competing phases and elements may have used any of our builds. Put on one zero, their energies agreed within 0.13 meV per atom in nine of ten, but about one magnetic run in fifty ended in another state."}}, "run_times": {"relaxation_and_ground_state": ["The learned potential PET-MAD, first guess at the structure, which DFT may not use (12 atoms): 8 s on 4 vCPUs (AMD EPYC).", "r²SCAN+rVV10 single point (12 atoms, 36 k-points, spin-polarised): 25 s on 4 vCPUs (Intel Xeon).", "r²SCAN+rVV10 single point (12 atoms, 135 k-points): 10 s on 16 vCPUs (Intel Xeon).", "r²SCAN+rVV10 relaxation (12 atoms, 36 k-points, 4 steps): 7 s on 16 vCPUs (Intel Xeon).", "r²SCAN+rVV10 single point with band energies (12 atoms, 36 k-points, bands at 64 k-points): 17 s on 16 vCPUs (Intel Xeon).", "r²SCAN+rVV10 single point with band energies (12 atoms, 36 k-points, bands at 5 k-points): 13 s on 4 vCPUs (Intel Xeon).", "Together these used 12 vCPU-minutes."]}}